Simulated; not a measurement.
{"formula": "CuAl2Cr3Se8", "space_group": "R3m", "property": "band gap", "method": {"name": "HSE06, without phonons or spin–orbit coupling", "program": "dft", "known_error": "In our tests on 44 magnetic insulators of 3d metals, HSE06 missed the measured gap, mostly an edge of absorption, by 0.7 eV on average, and was usually too wide."}, "notes": ["Whether the gap is direct is judged in the zone of the magnetic cell, which is twice as large as the crystal's primitive cell and folds its bands.", "HSE06 can open a false gap in a magnetic chalcogenide, pnictide or intermetallic compound of V, Cr, Fe, Co or Ni that is really a metal, or make a real gap far too wide: in one of our tests three times the measured one.", "The remaining notes are on the crystal's structure and ground state.", "r²SCAN can choose the wrong magnetic order, or give one to a crystal that really has none."], "structure": {"cell": {"a": 7.423, "c": 18.18}, "sites": [["Cu", "3a", 0, 0, 0], ["Al", "3a", 0, 0, 0.2502], ["Al", "3a", 0, 0, 0.6331], ["Cr", "9b", 0.1715, 0.8285, 0.4578], ["Se", "3a", 0, 0, 0.383], ["Se", "3a", 0, 0, 0.8677], ["Se", "9b", 0.1576, 0.8424, 0.7124], ["Se", "9b", 0.178, 0.822, 0.2069]], "relaxed_in": "r²SCAN", "starting_structure": "a calculated one, made by putting other elements into a structure from the Materials Project or the Crystallography Open Database and relaxing it with the learned potential PET-OMat"}, "values": {"band_gap_eV": 1.52, "gap_type": "indirect", "least_direct_gap_eV": 1.62}, "ground_state": {"method": "r²SCAN", "program": "dft", "energy_above_hull_meV_per_atom": 7, "band_gap_eV": 0.97, "magnetic_order": "antiferromagnetic"}, "run_times": {"this_property": ["HSE06 single point with band energies (28 atoms, 16 k-points, bands at 3 k-points, spin-polarised): 2.0 min on 32 vCPUs (AMD EPYC)."]}}